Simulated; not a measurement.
{"formula": "YbMg2Bi2", "space_group": "P-3m1", "property": "surface energy and work function", "of": {"face": "(1 0 -1 1)", "termination": "Mg, with Bi at 0.73 Å beneath it as cut"}, "method": {"name": "r²SCAN+rVV10 on a slab", "program": "dft", "known_error": "In our r²SCAN tests, work functions were 0.2 eV too low on average and up to 0.7 (37 faces of 16 crystals), and five elements' mean surface energies within 21% of measurement; compounds' are untested."}, "notes": ["The surface stress is rough: in our test on one face of a metal, it went from 0.8 to 1.9 N/m with the mesh and the thickness.", "The cut breaks 4.9 Mg–Bi (2.90 Å), 4.9 Yb–Bi (3.27 Å) and 2.5 Mg–Mg (3.37 Å) bonds per nm², besides 9.9 Yb–Mg (3.90 Å) contacts, for the two new faces together.", "The slab is bare and stoichiometric. A learned potential (PET-OMat) chose its cut and starting positions, from which r²SCAN+rVV10 relaxed it, with its middle held. A reconstruction may have been missed, and no other thickness was tried.", "The values leave out spin–orbit coupling.", "The remaining notes are on the crystal's structure and ground state.", "r²SCAN binds trivalent Yb too weakly, by about 0.6 eV for each Yb atom beyond its usual error, and divalent YbCl₂ by 0.4, in our tests against measurement."], "caution": "The crystal's structure or ground state is in some doubt; see the notes after the results.", "structure": {"cell": {"a": 4.721, "c": 7.566}, "sites": [["Yb", "1a", 0, 0, 0], ["Mg", "2d", "1/3", "2/3", 0.3694], ["Bi", "2d", "1/3", "2/3", 0.7623]], "relaxed_in": "r²SCAN+rVV10", "starting_structure": "a measured one from the Crystallography Open Database", "slab": {"atoms": 20, "thickness_A": 14.4, "surface_cell": {"a": 4.72, "b": 8.92, "gamma": 74.7}}}, "values": {"surface_energy_J_per_m2": 0.55, "work_function_eV": 2.97, "tensile_surface_stress_averaged_over_directions_N_per_m": 0.4, "outer_atoms_move_out_from_slab_middle_A": {"Mg": -0.34}}, "ground_state": {"method": "r²SCAN+rVV10", "program": "dft", "energy_above_hull_meV_per_atom": 0, "magnetic_order": "none"}, "notes_on_the_results": {"notes": ["The slab has a gap of 0.17 eV, at whose middle the Fermi level is taken.", "The remaining notes are on the crystal's structure and ground state.", "r²SCAN puts ytterbium's filled 4f states too high, which often closes a gap. In that functional the crystal's electrons nearly fill whole bands, so the real one may well be a semiconductor.", "Spin–orbit coupling takes the ground state's density of states at the Fermi level from 0.09 to 2.25 per eV per atom. So large a change may come from a sharp peak, and is then unreliable."]}, "run_times": {"this_property": ["The learned potential PET-OMat, first guess at the structure, which DFT may not use (5 atoms): 7 s on 4 vCPUs (Intel Xeon).", "The learned potential PET-OMat, screening and relaxations of candidate slabs, 3 runs (at most 112 atoms): from 18 s (1 face) to 2.6 min (12 faces) on 16 vCPUs, summing to 4.0 min.", "r²SCAN+rVV10 relaxation in a fixed cell, 3 runs (cell with vacuum): from 9 s (10 atoms, 64 k-points, 5 steps) to 3.4 min (30 atoms, 25 k-points, 8 steps) on 16 vCPUs (Intel Xeon), summing to 6.2 min.", "r²SCAN+rVV10 single point, 4 runs: from 36 s (5 atoms, 1,421 k-points) to 2.9 min (30 atoms, 49 k-points, cell with vacuum) on 16 vCPUs (Intel Xeon), summing to 5.2 min.", "r²SCAN+rVV10 single point, 2 runs: 25 s (5 atoms, 1,296 k-points) and 28 s (10 atoms, 144 k-points, cell with vacuum) on 4 vCPUs (Intel Xeon).", "r²SCAN+rVV10 single point with band energies (20 atoms, 84 k-points, bands at 26 k-points, cell with vacuum): 2.3 min on 16 vCPUs (Intel Xeon).", "Together these used 4.8 vCPU-hours.", "These runs were for 3 cuts of its faces together."]}}